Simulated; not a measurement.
{"subject": "Diffusion of Al along the Σ9 (221)[1-10] symmetric tilt boundary of Mo (bcc)", "series": ["Solutes and the host's own atoms diffusing along the Σ9 (221)[1-10] symmetric tilt boundary of Mo (bcc), in which the moving element changes", "Diffusion of Al along grain boundaries of Mo (bcc), in which the boundary changes", "Diffusion of Al along the Σ9 (221)[1-10] symmetric tilt boundary of metals, in which the host changes"], "method": "Plane-wave PAW r²SCAN, at a cutoff of 450 eV, with no spin–orbit coupling, zero-point energy, tunnelling or entropy. The periodic cell has 144 sites and one defect, 9.5 Å from its images. Its size is fixed, as are the atoms at its second boundary, 12.9 Å away. The perfect crystal's cell has 128 sites, and meshes that are about as dense. A learned potential proposed the defect's forms and the hops between them, some of several atoms at once, within about 4.5 Å of the boundary. An optimiser of ours then relaxed on r²SCAN's forces the forms that might be lowest, and the forms and saddles of the lowest routes, aiming at 0.03 eV/Å, on 4 k-points and with a Gaussian smearing of 0.25 eV. Those runs had no spin. It passed by those of the host's hops that the potential, corrected by the case's DFT results, put about 0.3 eV or more under their route's top. For some lesser hop it found only a path that stays under the route's top, and no saddle. Hops in which atoms pass from site to site in a ring round the cell were left out. Each relaxed hop was traced from end to end, in steps that move no atom by more than about 1 Å, so a short one may have no points but its ends and its top. No frequencies were calculated. Each energy is a single point on 26 k-points, with a search for lower electronic states, extrapolated from a smearing of 0.15 eV. There the program solves a few k-points and interpolates to the rest, and the search's trials take a coarser mesh. The other methods are such single points on r²SCAN's deciding structures, on 26 k-points, scaled to their own volume of Mo: PBEsol (300 eV, lengths × 0.9932) and RPBE (300 eV, lengths × 1.008). Lengths, charges and moments are r²SCAN's. A route is a chain of hops that carries Al on without end, at least partly along the named direction, and its migration barrier is its highest point over that defect's lowest form. A guest and its vacancy or extra atom travel together, within about half the cell's width, so routes on which they part are left out. Each activation energy counts from the lowest state in its own cell, so where the boundary binds the mover it can have a higher one than the crystal and still carry more. An activation energy adds the cost of forming that defect from the lowest state of Al in the same cell, with the host's atoms taken from or given to the perfect crystal.", "known_errors": "In random cases without a gap, a second search, twice as hard and on another potential, changed the easiest direction's value by 0.03 eV on average (2% of the mean value), and by over 0.1 eV in 4 of 32, and the other direction's by 0.02 eV on average (1% of the mean value), and by over 0.1 eV in 3 of 32. In tests, mostly of metals' grain boundaries, a new search in a cell of about twice the area changed the easiest direction's value by 0.15 eV on average (8% of the mean value), and by over 0.1 eV in 7 of 12, and the other direction's by 0.13 eV on average (6% of the mean value), and by over 0.1 eV in 3 of 11. One ordered boundary or interface at 0 K isn't a real one, which is more disordered and has many routes.", "lab_check": "This sort missed its lab check, of activation energies in metals. Differences between guests in one metal were off by 0.41 eV, or 148% of their measured size. Differences between metals' self-diffusion were off by 0.50 eV, or 54% of their measured size. Most guests' measurements are of the triple product, which includes segregation, and were compared with the route's top over the guest in the perfect crystal. The median of three of our higher-energy boundaries stood for a polycrystal. Each was taken in its easiest direction, though a real polycrystal needs the harder ones too.", "clean_boundary": {"method": "r²SCAN", "crystal": "bcc", "sigma": 9, "disorientation_deg": 38.94, "energy_J_m2": 2.258, "excess_volume_A": 0.25, "work_of_separation_J_m2": 4.32, "roomiest_hole_radius_A": 2.11, "roomiest_hole_radius_in_the_bulk_A": 1.76, "repeat_in_coincidence_cells": 1, "found_by": "A search of 2,427 trials on interatomic potentials, ranked by the learned PET-MAD, varied the grains' slide, the boundary's number of atoms and its repeat, at the crystal's composition. r²SCAN relaxed the lowest candidates, and this is the lowest of those that ended soundly, or the simplest that ties with it. Another form lies within 3% of its energy."}, "doubts": ["Some of these results are doubtful; see the notes after them."], "in_the_perfect_crystal": [{"defect": "Al on a site", "searched": {"PET-MAD": {"starts": 5, "forms": 1}, "r²SCAN": {"forms": 1}}, "forms": [{"form": "A", "Al": {"neighbours_A": {"Mo": [2.76, 2.76, 2.76, 2.76, 2.76, 2.76, 2.76, 2.76, 3.11, 3.11, 3.11, 3.11, 3.11, 3.11]}, "next_atom_beyond_those_A": 4.46, "Voronoi_volume_A3": 15.9, "from_the_nearest_Mo_site_A": 0.0, "Bader_charge_e": 1.03}, "over_the_lowest_form_eV": {"r²SCAN": 0.0}}], "lowest_form_over_the_lowest_state_of_Al_here_eV": {"r²SCAN": 0.0, "PBEsol": 0.0, "RPBE": 0.0}}, {"defect": "Al in place of Mo, with one Mo vacancy", "searched": {"PET-MAD": {"starts": 25, "forms": 7, "paths": 24}, "r²SCAN": {"forms": 8, "paths": 5, "further_tops_looked_at": 4}}, "forms": [{"form": "A", "Al": {"neighbours_A": {"Mo": [2.73, 2.73, 2.73, 2.78, 2.78, 2.78, 2.86, 3.03, 3.03, 3.03, 3.18, 3.18, 3.18]}, "next_atom_beyond_those_A": 4.33, "Voronoi_volume_A3": 17.6, "from_the_nearest_Mo_site_A": 0.13, "Bader_charge_e": 0.94}, "emptiest_Mo_site_before_it_was_emptied": {"neighbours_A": {"Mo": [2.73, 2.73, 2.73, 2.73, 2.73, 2.73, 2.73, 2.73, 3.15, 3.15, 3.15, 3.15, 3.15, 3.15]}, "next_atom_beyond_those_A": 4.46, "Voronoi_volume_A3": 15.6}, "nearest_atom_to_that_site_now_A": 2.6, "Al_to_that_A": 2.6, "over_the_lowest_form_eV": {"r²SCAN": 0.0}}, {"form": "B", "Al": {"neighbours_A": {"Mo": [2.76, 2.76, 2.76, 2.76, 2.76, 2.76, 2.76, 2.77, 3.11, 3.11, 3.11, 3.11, 3.11, 3.11]}, "next_atom_beyond_those_A": 4.46, "Voronoi_volume_A3": 15.9, "from_the_nearest_Mo_site_A": 0.01, "Bader_charge_e": 1.02}, "emptiest_Mo_site_before_it_was_emptied": {"neighbours_A": {"Mo": [2.73, 2.73, 2.73, 2.73, 2.73, 2.73, 2.73, 2.73, 3.15, 3.15, 3.15, 3.15, 3.15, 3.15]}, "next_atom_beyond_those_A": 4.46, "Voronoi_volume_A3": 15.6}, "nearest_atom_to_that_site_now_A": 2.7, "Al_to_that_A": 5.22, "over_the_lowest_form_eV": {"r²SCAN": 0.08}}, {"form": "C", "Al": {"neighbours_A": {"Mo": [2.75, 2.76, 2.76, 2.76, 2.76, 2.76, 2.76, 2.76, 3.1, 3.1, 3.1, 3.1, 3.11]}, "next_atom_beyond_those_A": 4.44, "Voronoi_volume_A3": 16.2, "from_the_nearest_Mo_site_A": 0.0, "Bader_charge_e": 0.92}, "emptiest_Mo_site_before_it_was_emptied": {"neighbours_A": {"Mo": [2.73, 2.73, 2.73, 2.73, 2.73, 2.73, 2.73, 2.73, 3.15, 3.15, 3.15, 3.15, 3.15, 3.15]}, "next_atom_beyond_those_A": 4.46, "Voronoi_volume_A3": 15.6}, "nearest_atom_to_that_site_now_A": 2.71, "Al_to_that_A": 3.15, "over_the_lowest_form_eV": {"r²SCAN": 0.32}}], "lowest_form_over_the_lowest_state_of_Al_here_eV": {"r²SCAN": 2.97, "PBEsol": 2.89, "RPBE": 2.67}, "main_hops": [{"hop": 1, "between_forms": ["A", "A"], "atoms_that_move_A": [["Al", 2.47]], "Al_at_the_top": {"neighbours_A": {"Mo": [2.66, 2.66, 2.66, 2.66, 2.66, 2.66]}, "next_atom_beyond_those_A": 3.39, "Voronoi_volume_A3": 19.4, "Bader_charge_e": 1.1}, "top_over_its_two_ends_eV": {"r²SCAN": [0.77, 0.77]}, "top_over_the_lowest_form_eV": {"r²SCAN": 0.77}}, {"hop": 2, "between_forms": ["A", "C"], "atoms_that_move_A": [["Mo", 2.68]], "Mo_at_the_top": {"neighbours_A": {"Mo": [2.64, 2.65, 2.66, 2.69, 2.69], "Al": [2.7]}, "next_atom_beyond_those_A": 3.28, "Voronoi_volume_A3": 19.2, "Bader_charge_e": -0.08}, "top_over_its_two_ends_eV": {"r²SCAN": [1.48, 1.16]}, "top_over_the_lowest_form_eV": {"r²SCAN": 1.48}}], "lowest_route_in_any_direction": {"hops_in_a_repeat": 5, "repeat_A": 2.74, "highest_hop": 2, "migration_barrier_eV": {"r²SCAN": 1.48, "PBEsol": 1.38, "RPBE": 1.31}}}, {"defect": "Al as an interstitial, or on a site beside an interstitial Mo atom", "not_calculated": "The learned potential put this defect's forms, and any routes that it found, over 1 eV above another's."}], "at_the_boundary": [{"defect": "Al on a site", "searched": {"PET-MAD": {"starts": 33, "forms": 18}, "r²SCAN": {"forms": 2}}, "forms": [{"form": "A", "Al": {"height_A": 0.51, "neighbours_A": {"Mo": [2.45, 2.49, 2.58, 2.71, 2.73, 2.73, 2.85, 2.85, 2.87, 2.87, 3.03]}, "next_atom_beyond_those_A": 4.09, "Voronoi_volume_A3": 14.7, "from_the_nearest_Mo_site_A": 0.06, "Bader_charge_e": 1.23}, "over_the_lowest_form_eV": {"r²SCAN": 0.0}}], "lowest_form_over_the_lowest_state_of_Al_here_eV": {"r²SCAN": 0.0, "PBEsol": 0.0, "RPBE": 0.0}}, {"defect": "Al in place of Mo, with one Mo vacancy", "searched": {"PET-MAD": {"starts": 292, "forms": 301, "paths": 976}, "r²SCAN": {"forms": 86, "paths": 32, "further_tops_looked_at": 28}}, "forms": [{"form": "A", "Al": {"height_A": 0.51, "neighbours_A": {"Mo": [2.44, 2.48, 2.56, 2.71, 2.72, 2.73, 2.84, 2.84, 2.85, 2.86, 3.07]}, "next_atom_beyond_those_A": 4.03, "Voronoi_volume_A3": 14.5, "from_the_nearest_Mo_site_A": 0.05, "Bader_charge_e": 1.24}, "emptiest_Mo_site_before_it_was_emptied": {"height_A": 0.53, "neighbours_A": {"Mo": [2.41, 2.46, 2.58, 2.69, 2.69, 2.8, 2.93, 2.93, 2.93, 2.93, 3.06]}, "next_atom_beyond_those_A": 4.08, "Voronoi_volume_A3": 14.9}, "nearest_atom_to_that_site_now_A": 1.98, "Al_to_that_A": 4.47, "over_the_lowest_form_eV": {"r²SCAN": 0.0}}, {"form": "B", "Al": {"height_A": 0.58, "neighbours_A": {"Mo": [2.71, 2.75, 2.76, 2.76, 2.79, 2.86, 2.94, 2.95, 2.98, 3.09, 3.15, 3.3, 3.51]}, "next_atom_beyond_those_A": 4.29, "Voronoi_volume_A3": 17.4, "from_the_nearest_Mo_site_A": 0.13, "Bader_charge_e": 0.72}, "emptiest_Mo_site_before_it_was_emptied": {"height_A": 0.53, "neighbours_A": {"Mo": [2.41, 2.46, 2.58, 2.69, 2.69, 2.8, 2.93, 2.93, 2.93, 2.93, 3.06]}, "next_atom_beyond_those_A": 4.08, "Voronoi_volume_A3": 14.9}, "nearest_atom_to_that_site_now_A": 1.99, "Al_to_that_A": 2.6, "over_the_lowest_form_eV": {"r²SCAN": 0.71}}, {"form": "C", "Al": {"height_A": 0.72, "neighbours_A": {"Mo": [2.5, 2.54, 2.69, 2.73, 2.8, 2.8, 2.89, 2.89, 2.94, 2.94]}, "next_atom_beyond_those_A": 3.33, "Voronoi_volume_A3": 16.1, "from_the_nearest_Mo_site_A": 0.3, "Bader_charge_e": 0.98}, "emptiest_Mo_site_before_it_was_emptied": {"height_A": 1.78, "neighbours_A": {"Mo": [2.58, 2.58, 2.61, 2.71, 2.74, 2.74, 2.76, 2.76, 3.08, 3.08, 3.17, 3.26]}, "next_atom_beyond_those_A": 3.85, "Voronoi_volume_A3": 15.4}, "nearest_atom_to_that_site_now_A": 1.66, "Al_to_that_A": 2.56, "host_atoms_well_off_their_sites": 1, "over_the_lowest_form_eV": {"r²SCAN": 1.31}}, {"form": "D", "Al": {"height_A": 1.82, "neighbours_A": {"Mo": [2.47, 2.5, 2.73, 2.79, 2.81, 2.82, 2.89, 2.89, 2.92, 2.93]}, "next_atom_beyond_those_A": 3.42, "Voronoi_volume_A3": 16.2, "from_the_nearest_Mo_site_A": 0.47, "Bader_charge_e": 0.98}, "emptiest_Mo_site_before_it_was_emptied": {"height_A": 0.79, "neighbours_A": {"Mo": [2.58, 2.59, 2.6, 2.69, 2.69, 2.8, 3.01, 3.01, 3.01, 3.07, 3.07, 3.26]}, "next_atom_beyond_those_A": 4.17, "Voronoi_volume_A3": 16.2}, "nearest_atom_to_that_site_now_A": 1.94, "Al_to_that_A": 2.61, "host_atoms_well_off_their_sites": 1, "over_the_lowest_form_eV": {"r²SCAN": 1.64}}, {"form": "E", "Al": {"height_A": 3.17, "neighbours_A": {"Mo": [2.71, 2.71, 2.73, 2.74, 2.82, 2.85, 2.9, 3.02, 3.19, 3.21, 3.21]}, "next_atom_beyond_those_A": 3.76, "Voronoi_volume_A3": 19.2, "from_the_nearest_Mo_site_A": 0.1, "Bader_charge_e": 0.8}, "emptiest_Mo_site_before_it_was_emptied": {"height_A": 1.78, "neighbours_A": {"Mo": [2.58, 2.58, 2.61, 2.71, 2.74, 2.74, 2.76, 2.76, 3.08, 3.08, 3.17, 3.26]}, "next_atom_beyond_those_A": 3.85, "Voronoi_volume_A3": 15.4}, "nearest_atom_to_that_site_now_A": 2.31, "Al_to_that_A": 2.52, "over_the_lowest_form_eV": {"r²SCAN": 1.95}}, {"form": "F", "Al": {"height_A": 3.21, "neighbours_A": {"Mo": [2.73, 2.73, 2.73, 2.74, 2.74, 2.81, 2.82, 2.85, 3.07, 3.1, 3.16, 3.16, 3.23, 3.24]}, "next_atom_beyond_those_A": 4.21, "Voronoi_volume_A3": 16.2, "from_the_nearest_Mo_site_A": 0.05, "Bader_charge_e": 1.0}, "emptiest_Mo_site_before_it_was_emptied": {"height_A": 0.79, "neighbours_A": {"Mo": [2.58, 2.59, 2.6, 2.69, 2.69, 2.8, 3.01, 3.01, 3.01, 3.07, 3.07, 3.26]}, "next_atom_beyond_those_A": 4.17, "Voronoi_volume_A3": 16.2}, "nearest_atom_to_that_site_now_A": 2.3, "Al_to_that_A": 4.44, "over_the_lowest_form_eV": {"r²SCAN": 2.1}}], "lowest_form_over_the_lowest_state_of_Al_here_eV": {"r²SCAN": 0.56, "PBEsol": 0.59, "RPBE": 0.54}, "main_hops": [{"hop": 1, "between_forms": ["A", "B"], "atoms_that_move_A": [["Mo", 2.66], ["Al", 2.64]], "Al_at_the_top": {"height_A": 0.4, "neighbours_A": {"Mo": [2.55, 2.59, 2.64, 2.68, 2.72, 2.85, 2.91, 3.03, 3.19]}, "next_atom_beyond_those_A": 3.41, "Voronoi_volume_A3": 17.4, "Bader_charge_e": 1.04}, "top_over_its_two_ends_eV": {"r²SCAN": [1.77, 1.06]}, "top_over_the_lowest_form_eV": {"r²SCAN": 1.77}}, {"hop": 2, "between_forms": ["D", "C"], "atoms_that_move_A": [["Al", 2.54]], "Al_at_the_top": {"height_A": 0.6, "neighbours_A": {"Mo": [2.59, 2.64, 2.65, 2.75, 3.09, 3.13, 3.14, 3.14, 3.15, 3.26]}, "next_atom_beyond_those_A": 3.83, "Voronoi_volume_A3": 19.5, "Bader_charge_e": 0.94}, "top_over_its_two_ends_eV": {"r²SCAN": [0.79, 1.11]}, "top_over_the_lowest_form_eV": {"r²SCAN": 2.43}}, {"hop": 3, "between_forms": ["F", "one that isn't listed"], "atoms_that_move_A": [["Mo", 1.92], ["Mo", 1.13], ["Mo", 1.12]], "Mo_at_the_top": {"height_A": 1.5, "neighbours_A": {"Mo": [2.51, 2.64, 2.64, 2.89, 2.96, 2.96]}, "next_atom_beyond_those_A": 3.25, "Voronoi_volume_A3": 19.2, "Bader_charge_e": 0.08}, "top_over_the_lowest_form_eV": {"r²SCAN": 2.71}}, {"hop": 4, "between_forms": ["E", "F"], "atoms_that_move_A": [["Mo", 2.03]], "Mo_at_the_top": {"height_A": 0.52, "neighbours_A": {"Mo": [2.47, 2.61, 2.62, 2.74, 3.14, 3.14, 3.19, 3.2, 3.23], "Al": [3.16]}, "next_atom_beyond_those_A": 3.79, "Voronoi_volume_A3": 19.2, "Bader_charge_e": 0.01}, "top_over_its_two_ends_eV": {"r²SCAN": [0.76, 0.61]}, "top_over_the_lowest_form_eV": {"r²SCAN": 2.71}}], "lowest_route_along_[1-10]": {"hops_in_a_repeat": 12, "repeat_A": {"[1-10]": 4.46, "[11-4]": 0.0}, "highest_hop": 1, "migration_barrier_eV": {"r²SCAN": 1.77, "PBEsol": 1.59, "RPBE": 1.52}}, "lowest_route_along_[11-4]": {"hops_in_a_repeat": 35, "repeat_A": {"[1-10]": 2.23, "[11-4]": 6.68}, "highest_hop": 4, "migration_barrier_eV": {"r²SCAN": 2.71, "PBEsol": 2.52, "RPBE": 2.42}}}, {"defect": "Al as an interstitial, or on a site beside an interstitial Mo atom", "searched": {"PET-MAD": {"starts": 220, "forms": 115, "paths": 2436}, "r²SCAN": {"forms": 73, "paths": 48, "further_tops_looked_at": 54}}, "forms": [{"form": "A", "Al": {"height_A": 0.73, "neighbours_A": {"Mo": [2.38, 2.44, 2.52, 2.69, 2.7, 2.78, 2.8, 2.8, 2.82, 2.82, 3.08]}, "next_atom_beyond_those_A": 3.92, "Voronoi_volume_A3": 14.0, "from_the_nearest_Mo_site_A": 1.75, "Bader_charge_e": 1.35}, "over_the_lowest_form_eV": {"r²SCAN": 0.0}}, {"form": "B", "Al": {"height_A": 0.54, "neighbours_A": {"Mo": [2.48, 2.49, 2.6, 2.65, 2.7, 2.73, 2.85, 2.86, 2.87, 2.89, 3.06]}, "next_atom_beyond_those_A": 4.12, "Voronoi_volume_A3": 14.7, "from_the_nearest_Mo_site_A": 0.1, "Bader_charge_e": 1.25}, "Mo_atom_farthest_off_a_site": {"height_A": 0.67, "neighbours_A": {"Mo": [2.31, 2.45, 2.51, 2.7, 2.7, 2.86, 2.88, 2.9, 2.91, 2.95, 3.09]}, "next_atom_beyond_those_A": 3.77, "Voronoi_volume_A3": 14.5, "from_the_nearest_Mo_site_A": 1.66}, "Al_to_that_A": 4.58, "host_atoms_well_off_their_sites": 2, "over_the_lowest_form_eV": {"r²SCAN": 0.41}}, {"form": "C", "Al": {"height_A": 0.8, "neighbours_A": {"Mo": [2.64, 2.65, 2.69, 2.7, 2.72, 2.75, 2.76, 2.83, 2.83, 2.89, 3.01, 3.01, 3.21]}, "next_atom_beyond_those_A": 4.3, "Voronoi_volume_A3": 14.9, "from_the_nearest_Mo_site_A": 0.13, "Bader_charge_e": 1.23}, "Mo_atom_farthest_off_a_site": {"height_A": 1.54, "neighbours_A": {"Mo": [2.48, 2.57, 2.61, 2.63, 2.81, 2.83, 3.01, 3.07], "Al": [2.69]}, "next_atom_beyond_those_A": 3.26, "Voronoi_volume_A3": 16.1, "from_the_nearest_Mo_site_A": 1.42}, "Al_to_that_A": 2.69, "host_atoms_well_off_their_sites": 4, "over_the_lowest_form_eV": {"r²SCAN": 0.71}}, {"form": "D", "Al": {"height_A": 0.8, "neighbours_A": {"Mo": [2.65, 2.66, 2.69, 2.69, 2.73, 2.82, 2.86, 2.87, 2.94, 3.0, 3.23]}, "next_atom_beyond_those_A": 3.34, "Voronoi_volume_A3": 16.3, "from_the_nearest_Mo_site_A": 0.17, "Bader_charge_e": 0.91}, "Mo_atom_farthest_off_a_site": {"height_A": 0.68, "neighbours_A": {"Mo": [2.31, 2.43, 2.53, 2.72, 2.8, 2.87, 2.88, 2.92, 2.94, 3.04], "Al": [2.73]}, "next_atom_beyond_those_A": 3.75, "Voronoi_volume_A3": 14.4, "from_the_nearest_Mo_site_A": 1.68}, "Al_to_that_A": 2.73, "host_atoms_well_off_their_sites": 1, "over_the_lowest_form_eV": {"r²SCAN": 0.71}}, {"form": "E", "Al": {"height_A": 0.59, "neighbours_A": {"Mo": [2.56, 2.57, 2.61, 2.63, 2.68, 2.72, 2.8, 2.88, 3.12, 3.16]}, "next_atom_beyond_those_A": 3.35, "Voronoi_volume_A3": 16.0, "from_the_nearest_Mo_site_A": 1.25}, "Mo_atom_farthest_off_a_site": {"height_A": 0.52, "neighbours_A": {"Mo": [2.4, 2.53, 2.54, 2.81, 2.85, 2.88, 2.96, 3.01], "Al": [2.63]}, "next_atom_beyond_those_A": 3.28, "Voronoi_volume_A3": 16.1, "from_the_nearest_Mo_site_A": 1.52}, "Al_to_that_A": 2.63, "host_atoms_well_off_their_sites": 1, "over_the_lowest_form_eV": {"r²SCAN": 1.09}}, {"form": "F", "Al": {"height_A": 1.94, "neighbours_A": {"Mo": [2.51, 2.59, 2.66, 2.68, 2.7, 2.82, 2.85, 2.96, 2.96, 3.02, 3.13]}, "next_atom_beyond_those_A": 3.21, "Voronoi_volume_A3": 15.5, "from_the_nearest_Mo_site_A": 0.14, "Bader_charge_e": 1.17}, "Mo_atom_farthest_off_a_site": {"height_A": 0.68, "neighbours_A": {"Mo": [2.31, 2.44, 2.52, 2.7, 2.72, 2.86, 2.87, 2.88, 2.89, 2.91, 3.05]}, "next_atom_beyond_those_A": 3.81, "Voronoi_volume_A3": 14.3, "from_the_nearest_Mo_site_A": 1.68}, "Al_to_that_A": 5.12, "host_atoms_well_off_their_sites": 2, "over_the_lowest_form_eV": {"r²SCAN": 1.11}}], "lowest_form_over_the_lowest_state_of_Al_here_eV": {"r²SCAN": 0.45, "PBEsol": 0.45, "RPBE": 0.44}, "main_hops": [{"hop": 1, "between_forms": ["A", "E"], "atoms_that_move_A": [["Al", 1.62], ["Mo", 1.54]], "Al_at_the_top": {"height_A": 0.65, "neighbours_A": {"Mo": [2.42, 2.46, 2.66, 2.7, 2.73, 2.75, 2.88, 2.88, 3.03]}, "next_atom_beyond_those_A": 3.46, "Voronoi_volume_A3": 16.1, "Bader_charge_e": 1.19}, "top_over_its_two_ends_eV": {"r²SCAN": [1.41, 0.32]}, "top_over_the_lowest_form_eV": {"r²SCAN": 1.41}}, {"hop": 2, "between_forms": ["D", "C"], "atoms_that_move_A": [["Mo", 1.43], ["Mo", 1.35], ["Mo", 1.3]], "Mo_at_the_top": {"height_A": 1.68, "neighbours_A": {"Mo": [2.55, 2.59, 2.68, 2.72, 2.74, 2.91, 2.98, 3.04], "Al": [2.64]}, "next_atom_beyond_those_A": 3.5, "Voronoi_volume_A3": 16.9}, "top_over_its_two_ends_eV": {"r²SCAN": [0.8, 0.8]}, "top_over_the_lowest_form_eV": {"r²SCAN": 1.51}}, {"hop": 3, "between_forms": ["F", "B"], "atoms_that_move_A": [["Al", 2.56], ["Mo", 2.42], ["Mo", 0.92], ["Mo", 0.89]], "Al_at_the_top": {"height_A": 0.86, "neighbours_A": {"Mo": [2.57, 2.62, 2.66, 2.72, 2.95, 3.09, 3.12, 3.16, 3.23, 3.27]}, "next_atom_beyond_those_A": 3.65, "Voronoi_volume_A3": 19.1, "Bader_charge_e": 1.05}, "top_over_its_two_ends_eV": {"r²SCAN": [1.51, 2.22]}, "top_over_the_lowest_form_eV": {"r²SCAN": 2.63}}], "lowest_route_along_[1-10]": {"hops_in_a_repeat": 6, "repeat_A": {"[1-10]": 4.46, "[11-4]": 0.0}, "highest_hop": 2, "migration_barrier_eV": {"r²SCAN": 1.51, "PBEsol": 1.35, "RPBE": 1.3}}, "lowest_route_along_[11-4]": {"hops_in_a_repeat": 21, "repeat_A": {"[1-10]": 2.23, "[11-4]": 6.68}, "highest_hop": 3, "migration_barrier_eV": {"r²SCAN": 2.63, "PBEsol": 2.47, "RPBE": 2.33}}}], "result": {"in the perfect crystal": {"carried_in_r²SCAN_by": "Al in place of Mo, with one Mo vacancy", "activation_energy_eV": {"r²SCAN": 4.45, "PBEsol": 4.27, "RPBE": 3.99}}, "along [1-10]": {"carried_in_r²SCAN_by": "Al as an interstitial, or on a site beside an interstitial Mo atom", "activation_energy_eV": {"r²SCAN": 1.96, "PBEsol": 1.81, "RPBE": 1.74}}, "along [11-4]": {"carried_in_r²SCAN_by": "Al as an interstitial, or on a site beside an interstitial Mo atom", "activation_energy_eV": {"r²SCAN": 3.07, "PBEsol": 2.92, "RPBE": 2.76}}, "segregation_energy_eV_negative_if_bound": {"r²SCAN": -0.59, "PBEsol": -0.43, "RPBE": -0.48}, "easiest_top_over_the_lowest_state_in_the_perfect_crystal_eV": {"r²SCAN": 1.36, "PBEsol": 1.37, "RPBE": 1.26}, "easiest_direction_less_the_perfect_crystal_eV": {"r²SCAN": -2.49, "PBEsol": -2.46, "RPBE": -2.24}, "agreement": "The methods agree on the sign. In r²SCAN, PBEsol and RPBE the activation energy is lower along the boundary. They span 0.25 eV, or 10% of the largest.", "with_the_segregation_energy_counted": {"about": "That difference plus the segregation energy is the change in the activation energy of the flux of Al, while it's dilute and in equilibrium with the perfect crystal. A strongly bound one soon fills its sites, and then gains less.", "easiest_direction_less_the_perfect_crystal_eV": {"r²SCAN": -3.09, "PBEsol": -2.9, "RPBE": -2.73}, "agreement": "The methods agree on the sign. In r²SCAN, PBEsol and RPBE that flux has a lower activation energy along the boundary. They span 0.36 eV, or 12% of the largest."}, "log10_rates": {"about": "The common logarithm of (kT/h) exp(−E/kT), per second, with that activation energy as E. The prefactor is assumed, and entropies and correlation are left out, so it may be off by a few powers of ten.", "at_100_C": {"easiest direction": {"r²SCAN": -13.6, "PBEsol": -11.6, "RPBE": -10.6, "spread": 3.0}, "perfect crystal": {"r²SCAN": -47.2, "PBEsol": -44.8, "RPBE": -41.0, "spread": 6.2}}, "at_400_C": {"easiest direction": {"r²SCAN": -1.5, "PBEsol": -0.4, "RPBE": 0.1, "spread": 1.6}, "perfect crystal": {"r²SCAN": -20.2, "PBEsol": -18.8, "RPBE": -16.7, "spread": 3.5}}}}, "structures": {"of": "Al as an interstitial, or on a site beside an interstitial Mo atom, at the boundary, relaxed in r²SCAN", "cell_A": [[6.6838, 6.6838, 0.0], [-6.6838, 6.6838, 0.0], [0.0, 0.0, 25.7116]], "boundary_at_z_A": 12.86, "symbols": "Mo Mo Mo Mo Mo Mo Mo Mo Mo Mo Mo Mo Mo Mo Mo Mo Mo Mo Mo Mo Mo Mo Mo Mo Mo Mo Mo Mo Mo Mo Mo Mo Mo Mo Mo Mo Mo Mo Mo Mo Mo Mo Mo Mo Mo Mo Mo Mo Mo Mo Mo Mo Mo Mo Mo Mo Mo Mo Mo Mo Mo Mo Mo Mo Mo Mo Mo Mo Mo Mo Mo Mo Mo Mo Mo Mo Mo Mo Mo Mo Mo Mo Mo Mo Mo Mo Mo Mo Mo Mo Mo Mo Mo Mo Mo Mo Mo Mo Mo Mo Mo Mo Mo Mo Mo Mo Mo Mo Mo Mo Mo Mo Mo Mo Mo Mo Mo Mo Mo Mo Mo Mo Mo Mo Mo Mo Mo Mo Mo Mo Mo Mo Mo Mo Mo Mo Mo Mo Mo Mo Mo Mo Mo Mo Al", "lowest_form_A": [[-0.0, 12.56, 0.52], [2.23, 11.04, 0.55], [-0.0, 9.53, 0.97], [2.23, 8.12, 1.78], [-0.0, 11.94, 23.91], [-0.0, 6.87, 24.62], [2.23, 8.35, 24.92], [2.23, 5.87, 0.52], [4.46, 4.36, 0.55], [2.23, 2.85, 0.97], [4.46, 1.44, 1.78], [2.23, 5.26, 23.91], [2.23, 0.19, 24.62], [4.46, 1.66, 24.92], [4.46, 12.56, 0.52], [6.68, 11.04, 0.55], [4.46, 9.53, 0.97], [6.68, 8.12, 1.78], [4.46, 11.94, 23.91], [4.46, 6.87, 24.62], [6.68, 8.35, 24.92], [2.23, 13.29, 2.26], [0.0, 11.72, 2.82], [2.23, 10.27, 3.24], [0.0, 8.79, 3.78], [2.23, 7.32, 4.35], [2.23, 12.49, 4.85], [0.0, 11.0, 5.37], [2.22, 9.51, 5.89], [0.0, 8.04, 6.41], [0.0, 13.2, 6.94], [2.23, 11.73, 7.47], [0.0, 10.24, 7.99], [2.22, 8.76, 8.51], [0.0, 7.28, 9.04], [0.0, 12.43, 9.55], [2.24, 10.98, 10.14], [-0.0, 9.5, 10.61], [2.24, 8.08, 11.04], [2.24, 13.11, 11.79], [0.0, 11.66, 12.08], [2.21, 7.5, 13.38], [0.0, 9.02, 13.42], [2.22, 10.55, 13.87], [-0.0, 11.99, 14.63], [0.0, 6.82, 15.18], [2.23, 8.35, 15.71], [-0.0, 9.81, 16.13], [2.21, 11.28, 16.7], [-0.0, 12.74, 17.25], [-0.0, 7.59, 17.77], [2.21, 9.06, 18.29], [-0.0, 10.55, 18.81], [2.22, 12.02, 19.33], [2.23, 6.83, 19.87], [0.0, 8.31, 20.39], [2.22, 9.8, 20.9], [-0.0, 11.27, 21.41], [2.23, 12.77, 21.96], [2.23, 7.56, 22.46], [0.0, 9.04, 23.03], [2.22, 10.52, 23.51], [4.46, 6.6, 2.26], [2.23, 5.03, 2.82], [4.46, 3.59, 3.24], [2.23, 2.1, 3.78], [4.46, 0.63, 4.35], [4.46, 5.81, 4.85], [2.23, 4.31, 5.36], [4.46, 2.83, 5.89], [2.24, 1.34, 6.41], [2.23, 6.54, 6.94], [4.46, 5.04, 7.47], [2.25, 3.55, 7.96], [4.46, 2.07, 8.51], [2.25, 0.56, 9.03], [2.24, 5.79, 9.56], [4.45, 4.3, 10.14], [2.24, 2.79, 10.57], [4.45, 1.4, 11.04], [4.45, 6.43, 11.79], [2.19, 4.99, 12.07], [4.48, 0.82, 13.38], [2.27, 2.35, 13.42], [4.46, 3.86, 13.87], [2.27, 5.3, 14.7], [2.23, 0.12, 15.16], [4.45, 1.67, 15.71], [2.27, 3.11, 16.19], [4.47, 4.6, 16.7], [2.24, 6.08, 17.27], [2.23, 0.88, 17.77], [4.47, 2.37, 18.29], [2.24, 3.85, 18.82], [4.46, 5.33, 19.33], [4.45, 0.15, 19.87], [2.23, 1.62, 20.39], [4.46, 3.12, 20.9], [2.23, 4.58, 21.42], [4.46, 6.08, 21.96], [4.45, 0.87, 22.46], [2.23, 2.35, 23.03], [4.46, 3.83, 23.51], [6.68, 13.29, 2.26], [4.45, 11.72, 2.82], [6.68, 10.27, 3.23], [4.45, 8.79, 3.78], [6.68, 7.31, 4.34], [6.68, 12.5, 4.84], [4.45, 11.0, 5.36], [6.68, 9.51, 5.88], [4.45, 8.02, 6.41], [4.46, 13.22, 6.94], [6.68, 11.75, 7.42], [4.44, 10.23, 7.96], [6.68, 8.74, 8.43], [4.44, 7.25, 9.03], [4.45, 12.48, 9.56], [6.68, 11.02, 9.87], [4.44, 9.48, 10.57], [6.68, 7.9, 10.91], [6.68, 13.16, 11.73], [4.49, 11.67, 12.07], [6.68, 7.63, 13.38], [4.42, 9.03, 13.42], [6.68, 10.65, 14.44], [4.41, 11.98, 14.7], [4.46, 6.8, 15.16], [6.68, 8.34, 15.75], [4.41, 9.79, 16.19], [6.68, 11.31, 16.82], [4.44, 12.76, 17.27], [4.46, 7.57, 17.77], [6.68, 9.05, 18.31], [4.44, 10.54, 18.82], [6.68, 12.03, 19.36], [6.68, 6.82, 19.86], [4.45, 8.3, 20.39], [6.68, 9.8, 20.9], [4.45, 11.27, 21.42], [6.68, 12.77, 21.96], [6.68, 7.56, 22.46], [4.45, 9.04, 23.03], [6.68, 10.52, 23.51], [-0.0, 3.42, 12.12]], "top_of_the_easiest_route_A": [[0.0, 12.56, 0.52], [2.23, 11.04, 0.55], [0.0, 9.53, 0.97], [2.23, 8.12, 1.78], [0.0, 11.94, 23.91], [0.0, 6.87, 24.62], [2.23, 8.35, 24.92], [2.23, 5.87, 0.52], [4.46, 4.36, 0.55], [2.23, 2.85, 0.97], [4.46, 1.44, 1.78], [2.23, 5.26, 23.91], [2.23, 0.19, 24.62], [4.46, 1.66, 24.92], [4.46, 12.56, 0.52], [6.68, 11.04, 0.55], [4.46, 9.53, 0.97], [6.68, 8.12, 1.78], [4.46, 11.94, 23.91], [4.46, 6.87, 24.62], [6.68, 8.35, 24.92], [2.23, 13.29, 2.26], [-0.0, 11.72, 2.83], [2.23, 10.28, 3.23], [0.0, 8.8, 3.78], [2.23, 7.33, 4.34], [2.23, 12.5, 4.85], [0.0, 11.01, 5.36], [2.22, 9.53, 5.9], [0.0, 8.04, 6.4], [0.0, 13.23, 6.94], [2.23, 11.73, 7.46], [-0.01, 10.27, 8.0], [2.22, 8.78, 8.5], [0.0, 7.3, 9.02], [0.0, 12.46, 9.55], [2.24, 10.98, 10.13], [0.03, 9.51, 10.62], [2.22, 8.06, 11.12], [2.26, 13.16, 11.73], [0.01, 11.71, 12.08], [2.13, 7.2, 13.49], [0.07, 8.93, 13.38], [2.2, 10.47, 13.87], [-0.11, 11.88, 14.65], [0.01, 6.78, 15.15], [2.24, 8.36, 15.71], [-0.0, 9.76, 16.16], [2.19, 11.26, 16.67], [-0.0, 12.73, 17.25], [0.0, 7.57, 17.77], [2.22, 9.05, 18.28], [0.01, 10.52, 18.82], [2.22, 12.01, 19.32], [2.23, 6.81, 19.85], [0.0, 8.3, 20.39], [2.22, 9.78, 20.9], [-0.0, 11.26, 21.41], [2.22, 12.76, 21.96], [2.23, 7.56, 22.46], [-0.0, 9.03, 23.03], [2.23, 10.52, 23.51], [4.46, 6.61, 2.25], [2.23, 5.04, 2.83], [4.46, 3.6, 3.23], [2.23, 2.11, 3.78], [4.46, 0.64, 4.34], [4.46, 5.82, 4.86], [2.23, 4.32, 5.35], [4.47, 2.84, 5.89], [2.23, 1.35, 6.41], [2.23, 6.56, 6.93], [4.46, 5.06, 7.46], [2.25, 3.57, 7.95], [4.48, 2.09, 8.49], [2.24, 0.58, 9.02], [2.24, 5.84, 9.51], [4.42, 4.34, 10.12], [2.27, 2.76, 10.52], [4.47, 1.37, 11.04], [4.46, 6.52, 11.78], [-0.03, 3.45, 12.23], [4.5, 0.76, 13.43], [2.27, 2.28, 13.31], [4.49, 3.6, 12.77], [2.95, 4.97, 14.54], [2.2, 0.08, 15.13], [4.42, 1.71, 15.72], [2.23, 3.05, 16.25], [4.46, 4.59, 16.8], [2.24, 6.07, 17.22], [2.22, 0.85, 17.77], [4.46, 2.35, 18.3], [2.23, 3.84, 18.84], [4.46, 5.32, 19.34], [4.45, 0.13, 19.87], [2.23, 1.61, 20.39], [4.46, 3.1, 20.9], [2.23, 4.58, 21.41], [4.45, 6.08, 21.96], [4.45, 0.87, 22.46], [2.23, 2.35, 23.03], [4.46, 3.83, 23.51], [6.68, 13.29, 2.25], [4.46, 11.73, 2.83], [6.68, 10.28, 3.23], [4.45, 8.8, 3.78], [6.68, 7.32, 4.34], [6.69, 12.51, 4.85], [4.45, 11.01, 5.35], [6.68, 9.52, 5.88], [4.45, 8.04, 6.41], [4.46, 13.24, 6.93], [6.68, 11.76, 7.43], [4.45, 10.26, 7.98], [6.67, 8.76, 8.46], [4.44, 7.28, 9.02], [4.44, 12.47, 9.54], [6.72, 11.04, 9.94], [4.38, 9.47, 10.58], [6.68, 7.97, 10.96], [6.65, 13.21, 11.69], [4.46, 11.71, 12.06], [6.7, 7.48, 13.4], [4.4, 8.96, 13.42], [6.84, 10.83, 14.44], [4.39, 11.94, 14.71], [4.53, 6.87, 15.18], [6.7, 8.34, 15.75], [4.45, 9.8, 16.18], [6.68, 11.29, 16.85], [4.44, 12.77, 17.25], [4.45, 7.57, 17.78], [6.67, 9.03, 18.32], [4.44, 10.53, 18.82], [6.68, 12.02, 19.35], [6.68, 6.81, 19.86], [4.45, 8.29, 20.39], [6.68, 9.79, 20.9], [4.45, 11.26, 21.41], [6.68, 12.76, 21.96], [6.68, 7.55, 22.46], [4.45, 9.03, 23.03], [6.68, 10.51, 23.51], [2.2, 4.95, 12.0]]}, "notes_on_the_results": {"doubts": ["For Al in place of Mo, with one Mo vacancy, at the boundary: at its highest point along [1-10] the two sides have sheared by 0.5 Å, which one defect couldn't do to a wide boundary, so that barrier may depend on the cell's width."]}, "run_times": ["search for forms and paths on the learned potential PET-MAD, 64 runs (127 to 145 atoms): 2 to 2,830 s each on 8 vCPUs (AMD EPYC, Intel Xeon).", "search for forms and paths on the learned potential PET-MAD, 3 runs (143 to 145 atoms): 26 to 4,413 s each on 16 vCPUs (AMD EPYC, Intel Xeon).", "force constants on the learned potential PET-MAD, from which DFT's optimiser starts, 60 runs (143 to 145 atoms): 30 to 375 s each on 8 vCPUs (AMD EPYC, AMD EPYC 9755, Intel Xeon).", "r²SCAN relaxations of forms, paths and saddles in the DFT code, 70 runs (143 to 145 atoms): 12 to 343 s each on one H100.", "r²SCAN single point, with a search for lower electronic states, in the DFT code, 26 runs (127 to 145 atoms): 33 to 56 s each on one H100.", "PBEsol stresses of the perfect crystal, for its lattice, in the DFT code (1 atoms): 5 s on 16 vCPUs (AMD EPYC).", "PBEsol single point, with a search for lower electronic states, in the DFT code, 11 runs (127 to 145 atoms): 21 to 31 s each on one H100.", "RPBE stresses of the perfect crystal, for its lattice, in the DFT code (1 atoms): 4 s on 16 vCPUs (AMD EPYC).", "RPBE single point, with a search for lower electronic states, in the DFT code, 11 runs (127 to 145 atoms): 17 to 26 s each on one H100.", "r²SCAN single point, with a search for lower electronic states, in the DFT code (144 atoms): 36 s on one H200.", "PBEsol single point, with a search for lower electronic states, in the DFT code (144 atoms): 20 s on one H200.", "RPBE single point, with a search for lower electronic states, in the DFT code (144 atoms): 20 s on one H200.", "r²SCAN relaxations of forms, paths and saddles in the DFT code, 17 runs (127 to 128 atoms): 147 to 1,316 s each on 8 vCPUs (AMD EPYC, AMD EPYC 9755, Intel Xeon).", "r²SCAN single point, with a search for lower electronic states, in the DFT code (128 atoms): 265 s on 16 vCPUs (AMD EPYC).", "PBEsol single point, with a search for lower electronic states, in the DFT code (128 atoms): 143 s on 16 vCPUs (AMD EPYC).", "RPBE single point, with a search for lower electronic states, in the DFT code (128 atoms): 108 s on 16 vCPUs (AMD EPYC)."]}